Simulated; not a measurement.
{"formula": "Ag2TiF6", "space_group": "P4_2/mnm", "property": "point defect", "of": {"defect": "Ga on Ti's site"}, "method": {"name": "HSE06 supercell at one k-point, with the atoms held where r²SCAN left them after a search in PBEsol, and corrected for its size", "program": "VASP 6.6.1, with our DFT code for the band gap and the permittivities, and pydefect 0.10.1 for the correction", "known_error": "Only two deep acceptors' levels were checked, which were 0.06 and 0.13 eV deeper than measured; it binds localised holes less deeply than our study in r²SCAN, by up to 2 eV in the widest gaps."}, "notes": ["Charges from +1 to −1 were calculated, in a supercell of 72 atoms whose images lie 10.4 Å apart. There, at one mean-value k-point, away from Γ, VASP relaxed ten defect structures with PBEsol, and then, with r²SCAN, the best at each charge that the defect held. A relaxation stops, often at its first step in the second functional, once it is predicted to gain under 4 meV more in the first or 8 meV in the second, and that gain is counted. One that runs out of steps may have up to 50 meV left. The size correction (after Kumagai and Oba) uses a static permittivity of 7.8 to 8.9 by axis.", "The remaining notes are on the crystal's structure and ground state.", "r²SCAN puts Cu's and Ag's filled d levels too high, so such a compound's gap is typically 1 to 2 eV too narrow, and can close."], "caution": "Some of these results are doubtful; see the notes after them.", "structure": {"cell": {"a": 5.188, "c": 10.321}, "sites": [["Ag", "4e", 0, 0, 0.3406], ["Ti", "2a", 0, 0, 0], ["F", "4f", 0.2548, 0.2548, 0], ["F", "8j", 0.3226, 0.3226, 0.3683]], "relaxed_in": "r²SCAN", "starting_structure": "a calculated one from the Alexandria database"}, "values": {"stable_charges": null, "transition_levels": null}, "ground_state": {"method": "r²SCAN", "program": "our DFT code", "energy_above_hull_meV_per_atom": 11, "magnetic_order": "none"}, "notes_on_the_results": {"notes": ["VASP then ran HSE06 on three of the defect's structures and on the perfect cell, with the atoms held. Those are the states that were stable in r²SCAN or might become so, and the hybrid hasn't tested any other charge. The valence-band top is the perfect cell's highest level, moved by r²SCAN's step from its k-point to the true top, and the gap of 4.2 eV is HSE06's by our DFT code.", "Its levels in HSE06 aren't settled, since not every run finished soundly.", "Counting from the valence-band top, the study from r²SCAN's energies, in the same gap, has (0/−1) at 1.76 eV. That study's energy at a charge of 0 isn't plain r²SCAN's, whose self-interaction tends to spread a carrier. The trapped hole's energy is taken from its orbital, as calculated in the same structure without that carrier.", "These further numbers aren't settled. By HSE06's own states, at 0 and −1, (0/−1) lies 0.92 eV above the valence-band top.", "The remaining notes are on the crystal's structure and ground state.", "The crystal lies 11 meV per atom above another structure of this formula, one built by analogy with a form of Li₂HfF₆, in space group P-31m."]}, "run_times": {"this_property": ["Our DFT code, r²SCAN single point, 2 runs (18 atoms): 8 s (36 k-points) and 12 s (150 k-points) on 4 vCPUs (Intel Xeon).", "Our DFT code, HSE06 single point with band energies (18 atoms, 75 k-points, bands at 1 k-point): 80 s on 16 vCPUs (Intel Xeon).", "Our DFT code, r²SCAN single point with band energies (18 atoms, 64 k-points, bands at 4 k-points): 11 s on 4 vCPUs (Intel Xeon).", "Our DFT code, r²SCAN DFPT Γ-point phonons, permittivity and Born charges with their ground state (18 atoms, 64 k-points, further k-points of its own for the field's response): 52 s on 16 vCPUs (AMD EPYC).", "pydefect, finite-size charge corrections, 16 runs: 2 to 4 s each on 4 vCPUs (AMD EPYC), summing to 45 s.", "Its runs, timed or not, include those on the perfect crystal, and the semilocal search for the defect's structures."]}}